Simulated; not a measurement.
{"step": "SiH4* + F* → SiH3* + HF*", "face": "IrSi(011)", "about": "Part of a network of reactions for the thermal atomic layer deposition of IrSi on itself. The slab was cut from the crystal at rev-vdW-DF2's lattice (a = 5.556, b = 3.295, c = 6.265 Å), and is 7.4 Å thick, with its lowest 50% of atoms held and Si outermost. In rev-vdW-DF2 it had the lowest surface energy, by only 1 to 3%, of 38 endings of 9 low-index faces that aren't polar, each in its smallest cell, at chemical potentials midway between those of the film's equilibria with its two neighbouring solids. In rev-vdW-DF2's tests of this slab with Cl, CO and an adatom, a finer k-mesh than the energies' moved an energy of adsorption by up to 0.03 eV (1.6%), and more held layers by 0.07 eV (4.1%), where the percentages are of those energies' mean size.", "method": "Plane-wave PAW DFT in our DFT code. rev-vdW-DF2 made the structures and vibrations, from starts that learned potentials proposed, and r²SCAN+rVV10, optB88-vdW and RPBE are single points on those structures. optB88-vdW is close kin to rev-vdW-DF2, so their agreement shows little, and RPBE has no dispersion, so it binds large fragments too weakly. A star marks what is adsorbed. Each fragment is alone in its cell on a clean face, where a film that grows is crowded and rough. Energies are electronic, with no zero-point energy unless they say so. The slab is Ir48Si48, with its lowest 48 atoms held, in a cell of 1.57 nm² by 25 Å, with a dipole correction. Its k-mesh is 2×2 shifted for structures and 2×2 shifted for energies, which are extrapolated from a Gaussian smearing of 0.2 eV. Each energy had a search for lower electronic states. rev-vdW-DF2's also tested for a magnet, and the other methods have spin only where it found one. Wavenumbers are with the slab held still, so by the reduced mass the stretch of a bond to one of its atoms is too low, by up to about half where that atom is much the lighter. Reactants and products are each at their lowest found, and apart, from runs that aren't among those timed here. For a metal complex that any cycle doses, a whole silane, H2, O2, O3 and N2O, that is only among the forms in which it lands from the gas. Atoms count as bonded within 1.22 times the sum of their covalent radii plus 0.1 Å, and hollows of different stacking aren't told apart.", "search": "The learned potential PET-MAD began 18 scans and 40 guesses with the bonds half made, and refined the lowest, which it also tried at 24 other places. Another learned potential climbed from 32 copies of the lowest tops. DFT tried 3 of the lowest paths, and a lower one may exist. Moves between sites and conformers are taken to be faster than the step. One calculator jumped between all these structures, which is the likely cause of any warning on its trajectory's energy.", "known_errors": ["Against 15 barriers of small molecules on Ru, Rh, Ir and NiAl, derived from measurements (three are those of functionals that match molecular beams, one of them RPBE), the mean absolute error was 0.41 eV (46% of the mean size) in rev-vdW-DF2, 0.50 (55%) in r²SCAN+rVV10, 0.35 (39%) in optB88-vdW and 0.16 (18%) in RPBE. On average rev-vdW-DF2 put the 7 from the gas 0.56 eV (77%) too low, the 5 splittings on the surface 0.29 eV (31%) too low and the 3 recombinations 0.28 eV (22%) too high. In rev-vdW-DF2, 29 differences between them of over 0.2 eV (0.87 on average) were 58% off, and 86% had the right sign. So rev-vdW-DF2 missed our pass mark (0.2 eV and 25%, with differences under 50% off and 85% right in sign). RPBE met it. Trends between faces are barely tested. No measured case had a halogen, a precursor or a large ligand, or was on Mo or a silicide.", "A random 162 steps were searched again on PET-MAD alone, about three times as hard and from another seed. In rev-vdW-DF2 its top was over 0.1 eV lower (about 14% of a typical barrier) in 24, and that much higher in 11. Only 10 of the lower ones were converged saddles that lead to the products, and those were at most 0.5 eV lower.", "As a test of the program alone, VASP made r²SCAN+rVV10 single points on the same structures for 1099 steps of smaller fragments without spin. Its barriers differed from our DFT code's by a mean 0.004 eV (0.6% of their mean size), and by at most 0.03."], "outcome": "The top is a saddle that was converged on DFT's forces, with a negative curvature along its mode. DFT relaxations from its two sides gave the structures before and after it. Those could stop at 0.05 eV/Å, so either may be a shelf and no true minimum.", "top_above_the_reactants_eV": {"rev-vdW-DF2": 1.72, "r²SCAN+rVV10": 1.76, "optB88-vdW": 1.86, "RPBE": 1.79, "range": "0.14 eV, 8% of their mean size (0.14 eV without RPBE)"}, "reaction_energy_eV": {"rev-vdW-DF2": 0.11, "r²SCAN+rVV10": 0.04, "optB88-vdW": 0.35, "RPBE": 0.25, "range": "0.31 eV, 165% of their mean size (0.31 eV without RPBE)", "signs": "agree"}, "rates": {"about": "By transition-state theory, at kT/h over the highest in free energy of the top and the two sides, with no tunnelling, diffusion or count of equivalent paths. Where two fragments meet, a constant is per site, and is to be multiplied by both coverages. The adsorbate's atoms vibrate harmonically on a rigid slab, with imaginary modes and those under 50 cm⁻¹ raised to that, which understates the entropy of what is loosely bound.", "°C": [200, 300, 400], "forward": {"rev-vdW-DF2_zero_point_change_to_the_top_eV": -0.11, "rev-vdW-DF2_prefactor_over_the_top_at_300_°C_per_s": "3.5e+11", "log10_rate_constant_per_s": {"rev-vdW-DF2": [-5.6, -2.6, -0.5], "r²SCAN+rVV10": [-6.1, -3.0, -0.8], "optB88-vdW": [-7.2, -3.9, -1.6], "RPBE": [-6.5, -3.3, -1.1], "range": [1.6, 1.3, 1.1], "range_without_RPBE": [1.6, 1.3, 1.1]}}, "backward": {"rev-vdW-DF2_zero_point_change_to_the_top_eV": -0.13, "rev-vdW-DF2_prefactor_over_the_top_at_300_°C_per_s": "2.4e+12", "log10_rate_constant_per_s": {"rev-vdW-DF2": [-3.4, -0.6, 1.3], "r²SCAN+rVV10": [-4.7, -1.7, 0.4], "optB88-vdW": [-2.3, 0.2, 2.1], "RPBE": [-2.8, -0.1, 1.8], "range": [2.4, 1.9, 1.7], "range_without_RPBE": [2.4, 1.9, 1.7]}}}, "in_rev-vdW-DF2": {"apart": {"SiH4*": "no bond to the slab", "F*": "F to 1 Si", "HF*": "no bond to the slab", "SiH3*": "Si to 2 Ir; H to 1 Ir"}, "along_the_path": {"before": {"eV_against_the_top_on_the_structures_mesh": -1.72, "parting_Si1–H4_Å": 1.51, "forming_H4–F6_Å": 3.65, "bonded": "F to 1 Si"}, "top": {"eV_against_the_top_on_the_structures_mesh": 0.0, "parting_Si1–H4_Å": 1.95, "forming_H4–F6_Å": 1.24, "bonded": "Si to 1 Si; F to 1 Si"}, "after": {"eV_against_the_top_on_the_structures_mesh": -0.75, "parting_Si1–H4_Å": 2.65, "forming_H4–F6_Å": 0.98, "bonded": "Si to 1 Si; F to 1 Si"}}, "at_the_top": {"bonds_to_the_slab_Å": {"Si1–Si(s)": [2.5], "F6–Si(s)": [1.83]}, "own_bonds_Å": {"Si1–H2": 1.49, "Si1–H3": 1.5, "Si1–H5": 1.49, "H4–F6": 1.24}, "bader_charge_e": -0.45, "bader_charges_e": {"Si1": 1.85, "H2": -0.62, "H3": -0.6, "H4": 0.33, "H5": -0.63, "F6": -0.78}, "work_function_eV": {"clean": 4.95, "with_it": 4.83}, "largest_move_of_a_slab_atom_Å": 0.21, "wavenumbers_cm-1": "1207i 52 102 125 155 209 269 366 435 517 746 778 837 899 942 2089 2154 2176", "structure_Å": "Si1 0.00 0.00 2.60; H2 1.41 -0.47 2.58; H3 -0.72 -0.79 3.66; H4 -1.42 -1.00 1.72; H5 -0.12 1.44 2.97; F6 -2.35 -1.82 1.79; Si(s) -0.38 0.13 0.13; Si(s) -2.75 -2.32 0.08"}}, "notes": ["SiH4* is taken as it lands from the gas, with no full bond from its Si to the slab. A form with one may be much lower, and may be the one in which it lands on another face."], "run_times": ["a search for a fragment's poses with the learned potential PET-MAD (101 atoms): 160 s on 16 vCPUs (AMD EPYC).", "a search for a step's saddles with the learned potential PET-MAD (102 atoms): 3,212 s on 16 vCPUs (Intel Xeon).", "rev-vdW-DF2 search for a saddle and its ends in our DFT code, with the learned potential PET-MAD choosing the steps (102 atoms): 2,800 s on 16 vCPUs (Intel Xeon).", "rev-vdW-DF2 relaxation of a slab in our DFT code (96 atoms): 55 s on 16 vCPUs (AMD EPYC).", "rev-vdW-DF2 single point on a slab in our DFT code, with a search for lower electronic states, 3 runs (96 to 102 atoms): 29 to 356 s each on 16 vCPUs (AMD EPYC).", "r²SCAN+rVV10 single point on a slab in our DFT code, with a search for lower electronic states, 2 runs (96 to 102 atoms): 116 to 126 s each on 16 vCPUs (AMD EPYC).", "optB88-vdW single point on a slab in our DFT code, with a search for lower electronic states, 2 runs (96 to 102 atoms): 31 to 40 s each on 16 vCPUs (AMD EPYC).", "RPBE single point on a slab in our DFT code, with a search for lower electronic states, 2 runs (96 to 102 atoms): 21 to 47 s each on 16 vCPUs (AMD EPYC).", "searches for saddles and their ends with a learned potential, and not DFT (102 atoms): 7 s on one shared H100.", "rev-vdW-DF2 force constants of an adsorbate by finite differences in our DFT code (102 atoms): 1,497 s on 16 vCPUs (Intel Xeon)."]}